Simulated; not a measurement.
{"formula": "HoCd2", "space_group": "P6/mmm", "property": "Bader charges", "method": {"name": "r²SCAN, with Bader's analysis of the density", "program": "our DFT code", "known_error": "In our tests on ten compounds of lanthanides with 4f in the core, our DFT code's charge on the lanthanide was 0.03 to 0.08 e higher than VASP's, and no other element's differed by more."}, "notes": ["A Bader charge is not an oxidation state: in a salt it's usually smaller, and in an alloy it also counts how the atoms share the space.", "Our own script averages the atoms' charges, and gives any maximum of the density on a bond between two like atoms of a non-metal or metalloid to those atoms.", "Electrons between the atoms, as in an electride, count as an atom's unless the density has a maximum there.", "The remaining notes are on the crystal's structure and ground state.", "Ho is calculated as trivalent, with its 4f electrons held in the core, so their moment and levels are left out. Its PAW file is pslibrary's, regenerated with an added f projector that was set by agreement with VASP."], "caution": "The crystal's structure or ground state is in some doubt; see the notes after the results.", "values": {"mean_charges_e": {"Ho": 1.42, "Cd": -0.71}, "mean_basin_volumes_Å3": {"Ho": 19.0, "Cd": 26.1}}, "structure": {"cell": {"a": 4.887, "c": 3.447}, "sites": [["Ho", "1a", 0, 0, 0], ["Cd", "2d", "1/3", "2/3", 0.5]], "relaxed_in": "r²SCAN", "starting_structure": "a calculated one from the Materials Project"}, "ground_state": {"method": "r²SCAN", "program": "our DFT code", "energy_above_hull_meV_per_atom": 0, "magnetic_order_without_4f_moments": "none"}, "notes_on_the_results": {"notes": ["The remaining notes are on the crystal's structure and ground state.", "Learned potentials relaxed some other structures of this formula and put them higher, and DFT didn't calculate them, so one may still be lower."]}, "run_times": {"this_property": ["Our DFT code, r²SCAN single point with Bader charges (3 atoms, 3,724 k-points): 11 s on 4 vCPUs (AMD EPYC)."]}}